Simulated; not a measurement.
{"formula": "Mg2RhAl6", "space_group": "P-3m1", "property": "optical response and colour of a metal", "method": {"name": "r²SCAN", "program": "dft", "known_error": "In our tests on 21 metals, its reflectance near 633 nm missed the measured one by 4 percentage points in the median, but by 19 to 28 in copper, TiN and AuAl₂, and in an earlier test by 38 in VN."}, "notes": ["The spectrum is that of independent particles, without local fields or spin–orbit coupling. The free electrons' damping isn't calculated, but taken as 0.1 eV. The transitions between bands are smeared by 0.1 eV, and their lifetimes, which would smooth peaks and dips, are left out.", "A reflectance is a flat surface's at normal incidence, and the colour is that of its mirror reflection in daylight. They and ε are means over polarisations. The film is free-standing and has that mean ε, and the sunlight is AM1.5G. The sphere is far smaller than the wavelength, and a value for a range is a mean over photon energy. The dip is the lowest clear local minimum from 390 to 750 nm, and its place is only rough.", "The lowest plasmon is taken as the first energy at which ε₁ rises through zero with an ε₂ under 2, or under 5 if that zero is sharp. The strongest peak of energy loss can lie far higher. Over 8 eV ε₁ often grazes zero, so the plasmon can be many eV wide, and another zero could have counted. Its energy hasn't been tested against measurement."], "structure": {"cell": {"a": 5.379, "c": 6.275}, "sites": [["Mg", "2d", "1/3", "2/3", 0.0807], ["Rh", "1a", 0, 0, 0], ["Al", "6i", 0.1669, 0.8331, 0.6758]], "relaxed_in": "r²SCAN", "starting_structure": "a calculated one from the Alexandria database"}, "values": {"unscreened_plasma_energy_of_free_electrons_eV": 4.84, "least_unscreened_plasma_energy_over_polarisations_eV": 4.28, "polarisation_of_plasmon_and_onset": "across c", "lowest_plasmon_eV": 15.35, "interband_onset_eV": null, "reflectance_percent": {"450 nm": 62, "550 nm": 63, "633 nm": 64, "650 nm": 65}, "permittivity_at_633_nm": {"ε1": -7.3, "ε2": 28}, "dip_in_reflectance": {"wavelength_nm": 570, "reflectance_percent": 62}, "interband_ε2": {"0.5 eV": 64, "0.75 eV": 50, "1 eV": 51, "1.25 eV": 44, "1.5 eV": 41, "2 eV": 27, "3 eV": 18, "5 eV": 4.9}, "plasmonic_quality_−ε1/ε2_at_633_nm": 0.26, "colour_CIELAB": {"L*": 83, "a*": 0, "b*": 0, "C*": 0}, "sunlight_absorbed_by_an_opaque_piece_percent": 33, "daylight_through_a_10_nm_film_percent": 16, "width_of_hyperbolic_range_eV": 0.0, "absorption_of_a_small_sphere_in_water_um2_per_um3": {"400 to 700 nm": 11, "700 to 1350 nm": 3.3}, "mean_interband_ε2_from_800_to_2500_nm": 49}, "ground_state": {"method": "r²SCAN", "program": "dft", "energy_above_hull_meV_per_atom": 80, "magnetic_order": "none"}, "notes_on_the_results": {"notes": ["The free electrons' plasma energy is 4.84 eV (5.1 across c and 4.3 along c). The plasmon is given for light polarised across c, where the crystal conducts best. With the transitions between bands, the lowest plasmon lies at 15.35 eV, where that polarisation's ε₁ rises through zero and ε₂, with the free electrons' part, is 0.26.", "For light polarised across c, the ε₂ of the transitions between bands is already over 1 at 0.3 eV, the lowest energy that is looked at, so no onset is given. A clear window, in which it stays under 1 just above the plasmon, is looked for only where the plasmon lies under 5 eV.", "The absorption of a small sphere of it in water has no strong, clear peak between 0.5 and 5 eV, but rises to 68 μm² per μm³ by 5 eV. The sphere's plasmon needs ε₁ near −3.5 and a small ε₂.", "From 0.77 eV to 1.54 eV, ε₁ is negative for one polarisation and positive for another, and that is the widest of several such stretches. But to count as hyperbolic it has to be larger in size than ε₂ in both, and no such range is 0.05 eV wide. Within that stretch it comes nearest at 1.28 eV, where ε is −15 + 45i across c and 14 + 42i along c."]}, "run_times": {"this_property": ["r²SCAN single point with independent-particle optics (9 atoms, 448 k-points, 81 bands, k·p interpolation between the k-points): 75 s on 4 vCPUs (AMD EPYC)."]}}